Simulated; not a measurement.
{"formula": "Ba2YWO6", "space_group": "C2/m", "property": "electronic permittivity and Born charges", "method": {"name": "HSE06 perturbation theory, with the ions held, on the structure from r²SCAN+U (U = 3 eV on W), in its magnetic order and averaged over that order's domains", "program": "dft", "known_error": "In our tests of HSE06 on 15 magnetic insulators, beside four in which it gave no value or didn't finish, the electronic permittivity was typically 6% from the measured one, and no crystal's mean error was much over 10%, except in two compounds of Eu, whose values were 20 and 51% too high, but no tested crystal had a moment on a 4d or 5d metal."}, "notes": ["The indices and the reflectance, at normal incidence, hold well below the gap and above the vibrations, and the polarisability is by Clausius and Mossotti's relation. A single permittivity is a mean over directions, and the single index and the reflectance follow from the mean electronic permittivity. The principal indices are listed lowest first, and the birefringence is their spread.", "Tensors have x along a and y in the plane of a and b, and a Born tensor is that of the atom at its site's listed position, with a row for each direction of the field. An element's sites are numbered in the structure's order.", "The structure's stability wasn't tested in HSE06.", "The values leave out spin–orbit coupling.", "The remaining notes are on the crystal's structure and ground state.", "The gap in r²SCAN+U may be too narrow, but a U on Mo or W can also open a gap in a crystal that is really a metal.", "The magnetic orders were compared without spin–orbit coupling, which is strong on W, and can change which is lowest.", "r²SCAN+U can choose the wrong magnetic order, or give one to a crystal that really has none.", "A U can give moments to a compound with one d electron that really has none, as it does the metal SrVO₃, and VO₂, whose ions really pair."], "caution": "Some of these results are doubtful; see the notes after them.", "structure": {"cell": {"a": 8.467, "b": 8.5, "c": 5.923, "beta": 135.49}, "sites": [["Ba", "4g", 0, 0.2512, 0], ["Y", "2c", 0, 0, 0.5], ["W", "2d", 0, 0.5, 0.5], ["O", "4h", 0, 0.2623, 0.5], ["O", "4i", 0.2496, 0, 0.04], ["O", "4i", 0.2832, 0, 0.5416]], "relaxed_in": "r²SCAN+U (U = 3 eV on W)", "starting_structure": "a calculated one from the Alexandria database"}, "values": {"electronic_permittivity": 4.53, "refractive_index": 2.13, "principal_refractive_indices": [2.074, 2.151, 2.162], "birefringence": 0.088, "reflectance_below_the_gap": 0.13, "electronic_polarisability_Å3_per_formula_unit": 19.3, "electronic_permittivity_tensor": [[4.63, 0, 0], [0, 4.67, 0], [0, 0, 4.3]], "born_charges_e": [{"site": "Ba", "mean": 2.75, "tensor": [[2.68, 0, -0.03], [0, 2.74, 0], [0.02, 0, 2.82]]}, {"site": "Y", "mean": 4.76, "tensor": [[4.81, 0, 0.19], [0, 4.84, 0], [-0.11, 0, 4.63]]}, {"site": "W", "mean": 6.1, "tensor": [[5.67, 0, 0.14], [0, 5.63, 0], [0.13, 0, 6.99]]}, {"site": "O1", "mean": -2.69, "tensor": [[-1.79, 0, -0.05], [0, -4.34, 0], [-0.02, 0, -1.96]]}, {"site": "O2", "mean": -2.79, "tensor": [[-1.81, 0, -0.16], [0, -1.83, 0], [-0.16, 0, -4.71]]}, {"site": "O3", "mean": -2.7, "tensor": [[-4.32, 0, 0.08], [0, -1.8, 0], [0.15, 0, -1.97]]}]}, "ground_state": {"method": "r²SCAN+U", "program": "dft", "energy_above_hull_meV_per_atom": 0, "magnetic_order": "antiferromagnetic"}, "notes_on_the_results": {"notes": ["Where the gap without exact exchange is narrow or closed, as it is here, HSE06's electronic permittivity can be far off.", "The remaining notes are on the crystal's structure and ground state.", "The lowest calculated mixture of competing phases rests on the fitted energy of W, with which that metal's compounds are usually off by 0.1 eV for each of its atoms, and seldom by over 0.3. Alloys and other metal-rich compounds of W are left out in r²SCAN+U, and one of them might lower the mixture."]}, "run_times": {"this_property": ["HSE06 single point (20 atoms, 36 k-points, spin-polarised): 33 min on 16 vCPUs (AMD EPYC).", "HSE06 DFPT permittivity and Born charges with their ground state (20 atoms, 36 k-points, spin-polarised): 72 min on 32 vCPUs (AMD EPYC).", "Together these used 47 vCPU-hours."]}}